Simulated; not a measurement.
{"formula": "Mn3GeI8", "space_group": "R-3m", "property": "effective masses", "method": {"name": "r²SCAN+U+rVV10 without spin–orbit coupling or phonons, as the bare bands' conductivity masses, averaged over each edge's carriers at 300 K", "program": "The DFT code and BoltzTraP2 26.3.1", "known_error": "We have no test on magnets, whose masses depend strongly on the functional and the U."}, "notes": ["A carrier's mass is the harmonic mean over directions.", "The distance to the next band is the least at one k-point, among the states within 0.1 eV of the edge.", "Spin–orbit coupling on its heavy atoms can change the masses markedly.", "The moments are held in their order, which a real crystal may have lost at 300 K. Another order, even of nearly the same energy, can halve or double a heavy mass.", "These masses can depend strongly on the U, and with the same U two codes differed by a quarter in one of our tests. Real carriers in such a crystal may hop as small polarons, which are left out.", "The remaining notes are on the crystal's structure and ground state.", "In our tests on five chlorides and bromides, the gap in r²SCAN with a U was up to 1.5 eV too narrow.", "r²SCAN+U+rVV10 can choose the wrong magnetic order, or give one to a crystal that really has none."], "structure": {"cell": {"a": 8.335, "c": 20.613}, "sites": [["Mn", "9d", 0.5, 0, 0.5], ["Ge", "3b", 0, 0, 0.5], ["I", "6c", 0, 0, 0.2472], ["I", "18h", 0.1634, 0.8366, 0.0847]], "relaxed_in": "r²SCAN+U+rVV10 (U = 1.7 eV on Mn)", "starting_structure": "a calculated one from the Alexandria database"}, "values": {"electron_mass_mₑ": 0.49, "electron_masses_by_direction_mₑ": {"in the ab plane": 0.43, "along c": 0.71}, "electron_density_of_states_mass_mₑ": 1.0, "effective_density_of_conduction_states_at_300_K_per_cm3": 2.6e+19, "distance_to_the_next_conduction_band_of_its_spin_eV": 0.04, "hole_mass_mₑ": 1.8, "hole_masses_by_direction_mₑ": {"in the ab plane": 1.4, "along c": 4.4}, "hole_density_of_states_mass_mₑ": 4.8, "effective_density_of_valence_states_at_300_K_per_cm3": 2.6e+20, "distance_to_the_next_valence_band_of_its_spin_eV": 0.07}, "ground_state": {"method": "r²SCAN+U+rVV10", "program": "dft", "energy_above_hull_meV_per_atom": 2, "magnetic_order": "antiferromagnetic"}, "notes_on_the_results": {"notes": ["The magnetic cell is twice as large as the crystal's primitive cell. That folds the bands, so the next band can be the same one, brought from another wavevector.", "The remaining notes are on the crystal's structure and ground state.", "The crystal's relaxation began in space group C2/m with 12 atoms in the primitive cell, and ended within 0.03 Å of the higher symmetry of space group R-3m."]}, "run_times": {"this_property": ["r²SCAN+U+rVV10 single point with band energies, 9 runs (24 atoms, 49 k-points, spin-polarised): from 34 s (bands at 1 k-point) to 11 min (bands at 256 k-points) on 16 vCPUs (Intel Xeon), summing to 46 min.", "BoltzTraP2, band interpolation and Boltzmann transport (24 atoms, 22 bands, 661 irreducible k-points): 16 s on 4 vCPUs (AMD EPYC).", "Together these used 12 vCPU-hours."]}}